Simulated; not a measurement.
{"series": "Ions by the loss of CO from Mn(CO)5X, in the gas", "what_changes": "the ligand X", "about": "These values are gathered from the members' own records, and the series may have further members that aren't given here. A pair of members is compared in the methods that have both. The methods disagree on it if two put it in opposite orders, each by more than any stated margin, and it's otherwise too close to tell if one is within that margin. Signs are counted likewise. A percentage is null where the mean size is within the margin. Agreement between methods doesn't show that they're right.", "quantities": [{"quantity": "the threshold at 0 K of dissociative ionisation, in eV", "methods_and_checks": ["A threshold is the least energy that an electron has to bring for the parts at rest, with no barrier or resonance calculated, and a negative one means that the step gives out energy. Single points in PySCF, in a triple-zeta basis with diffuse functions (quadruple zeta for CCSD(T)), on ωB97X-D3(BJ) structures, with a shared spin–orbit shift and, unless the value is vertical, zero-point energy. A member may never have been made. Each ion has the lowest form that any start reached. Other isomers weren't searched for, and may lie lower. The check that follows covers only the members that are marked as within it. On 16 measured thresholds of dissociative ionisation (of halomethanes, three hydrides and three carbonyls), ωB97M-V is off by a mean of 0.25 eV (2.1%), which passes the limit of 3% that was set beforehand, as do its trends."], "members": [{"member": "e⁻ + MnH(CO)5 → MnH(CO)4⁺ + CO + 2 e⁻ (X = H)", "note": "The methods disagree on the spin of MnH(CO)4⁺: the doublet is lower in r²SCAN-D4, by up to 0.24 eV. The relaxed MnH(CO)4⁺ is taken as the quartet in every method. ωB97M-V lies 0.63 eV outside the other functionals' range for this value, so the main value is unsure. In smaller compounds of transition metals where it did so, CCSD(T) usually lay towards the others.", "ωB97M-V": 9.37, "PBE0-D3(BJ)": 10.0, "r²SCAN-D4": 10.92, "B2GP-PLYP-D3(BJ)": 11.38}, {"member": "e⁻ + MnEt(CO)5 → MnEt(CO)4⁺ + CO + 2 e⁻ (X = Et)", "note": "ωB97M-V lies 0.50 eV outside the other functionals' range for this value, so the main value is unsure. In smaller compounds of transition metals where it did so, CCSD(T) usually lay towards the others. The double hybrid lies 0.64 eV outside the other functionals' range for this value. Either side may be wrong, as where one determinant describes a species badly.", "ωB97M-V": 8.31, "PBE0-D3(BJ)": 8.81, "r²SCAN-D4": 9.21, "B2GP-PLYP-D3(BJ)": 9.86}, {"member": "e⁻ + Mn(CF3)(CO)5 → Mn(CF3)(CO)4⁺ + CO + 2 e⁻ (X = CF3, trifluoromethyl)", "note": "ωB97M-V lies 0.48 eV outside the other functionals' range for this value, so the main value is unsure. In smaller compounds of transition metals where it did so, CCSD(T) usually lay towards the others. The double hybrid lies 0.72 eV outside the other functionals' range for this value. Either side may be wrong, as where one determinant describes a species badly. Its own record has more doubts.", "ωB97M-V": 9.63, "PBE0-D3(BJ)": 10.1, "r²SCAN-D4": 10.55, "B2GP-PLYP-D3(BJ)": 11.26}, {"member": "e⁻ + Mn(SiH3)(CO)5 → Mn(SiH3)(CO)4⁺ (rearranged) + CO + 2 e⁻ (X = SiH3, silyl)", "note": "Mn(SiH3)(CO)4⁺ has 1 new Mn–H contact at a bonding distance (1.77 Å). So this value isn't comparable with an intact ion's. ωB97M-V lies 0.44 eV outside the other functionals' range for this value, so the main value is unsure. In smaller compounds of transition metals where it did so, CCSD(T) usually lay towards the others. ", "ωB97M-V": 9.23, "PBE0-D3(BJ)": 9.68, "r²SCAN-D4": 10.06, "B2GP-PLYP-D3(BJ)": 10.64}, {"member": "e⁻ + MnCl(CO)5 → MnCl(CO)4⁺ + CO + 2 e⁻ (X = Cl)", "note": "ωB97M-V lies 0.71 eV outside the other functionals' range for this value, so the main value is unsure. In smaller compounds of transition metals where it did so, CCSD(T) usually lay towards the others.", "ωB97M-V": 8.33, "PBE0-D3(BJ)": 9.04, "r²SCAN-D4": 10.39, "B2GP-PLYP-D3(BJ)": 9.78}, {"member": "e⁻ + MnBr(CO)5 → MnBr(CO)4⁺ + CO + 2 e⁻ (X = Br)", "note": "ωB97M-V lies 0.73 eV outside the other functionals' range for this value, so the main value is unsure. In smaller compounds of transition metals where it did so, CCSD(T) usually lay towards the others.", "ωB97M-V": 8.45, "PBE0-D3(BJ)": 9.18, "r²SCAN-D4": 10.52, "B2GP-PLYP-D3(BJ)": 9.95}, {"member": "e⁻ + MnI(CO)5 → MnI(CO)4⁺ + CO + 2 e⁻ (X = I)", "note": "The methods disagree on the spin of MnI(CO)4⁺: the quartet is lower in r²SCAN-D4, by up to 0.66 eV. The relaxed MnI(CO)4⁺ is taken as the sextet in every method. ωB97M-V lies 0.74 eV outside the other functionals' range for this value, so the main value is unsure. In smaller compounds of transition metals where it did so, CCSD(T) usually lay towards the others.", "ωB97M-V": 8.61, "PBE0-D3(BJ)": 9.35, "r²SCAN-D4": 10.67, "B2GP-PLYP-D3(BJ)": 10.22}], "agreement": {"margin": 0.05, "all methods": {"on_each_member's_sign": {"agree": 7, "disagree": 0}, "on_each_pair's_order": {"agree": 14, "disagree": 6, "too_close_to_tell": 1}}, "PBE0-D3(BJ) against ωB97M-V": {"on_each_member's_sign": {"agree": 7, "disagree": 0}, "on_each_pair's_order": {"agree": 20, "disagree": 0, "too_close_to_tell": 1}, "mean_difference": 0.604, "mean_absolute_difference_as_percent_of_the_mean_size": 6.8, "mean_absolute_difference_in_changes_between_members_as_percent_of_their_mean_size": 23.5}, "r²SCAN-D4 against ωB97M-V": {"on_each_member's_sign": {"agree": 7, "disagree": 0}, "on_each_pair's_order": {"agree": 14, "disagree": 5, "too_close_to_tell": 2}, "mean_difference": 1.48, "mean_absolute_difference_as_percent_of_the_mean_size": 16.8, "mean_absolute_difference_in_changes_between_members_as_percent_of_their_mean_size": 105.3}, "B2GP-PLYP-D3(BJ) against ωB97M-V": {"on_each_member's_sign": {"agree": 7, "disagree": 0}, "on_each_pair's_order": {"agree": 19, "disagree": 1, "too_close_to_tell": 1}, "mean_difference": 1.59, "mean_absolute_difference_as_percent_of_the_mean_size": 18.0, "mean_absolute_difference_in_changes_between_members_as_percent_of_their_mean_size": 33.3}}}, {"quantity": "the threshold at 0 K of dissociative attachment, with the electron on what remains, in eV", "methods_and_checks": ["A threshold is the least energy that an electron has to bring for the parts at rest, with no barrier or resonance calculated, and a negative one means that the step gives out energy. Single points in PySCF, in a triple-zeta basis with diffuse functions (quadruple zeta for CCSD(T)), on ωB97X-D3(BJ) structures, with a shared spin–orbit shift and, unless the value is vertical, zero-point energy. A member may never have been made. Each ion has the lowest form that any start reached. Other isomers weren't searched for, and may lie lower. Thresholds of attachment aren't checked against measurements."], "members": [{"member": "e⁻ + MnH(CO)5 → MnH(CO)4⁻ + CO (X = H)", "ωB97M-V": -0.25, "PBE0-D3(BJ)": -0.36, "r²SCAN-D4": -0.47, "B2GP-PLYP-D3(BJ)": -0.59}, {"member": "e⁻ + MnEt(CO)5 → MnEt(CO)4⁻ (rearranged) + CO (X = Et)", "note": "MnEt(CO)4⁻ has 1 stretched or broken Mn–C bond (3.05 Å) and 1 stretched or broken Mn–H bond (3.22 Å). So this value isn't comparable with an intact ion's.", "ωB97M-V": -0.41, "PBE0-D3(BJ)": -0.54, "r²SCAN-D4": -0.6, "B2GP-PLYP-D3(BJ)": -0.9}, {"member": "e⁻ + Mn(CF3)(CO)5 → Mn(CF3)(CO)4⁻ + CO (X = CF3, trifluoromethyl)", "ωB97M-V": -0.9, "PBE0-D3(BJ)": -1.06, "r²SCAN-D4": -1.12, "B2GP-PLYP-D3(BJ)": -1.27}, {"member": "e⁻ + Mn(SiH3)(CO)5 → Mn(SiH3)(CO)4⁻ + CO (X = SiH3, silyl)", "ωB97M-V": -0.59, "PBE0-D3(BJ)": -0.68, "r²SCAN-D4": -0.77, "B2GP-PLYP-D3(BJ)": -1.0}, {"member": "e⁻ + MnCl(CO)5 → MnCl(CO)4⁻ + CO (X = Cl)", "note": "In the reference determinant of B2GP-PLYP-D3(BJ), MnCl(CO)4⁻ is a mixture of spins (⟨S²⟩ is 1.36, against 0.75 for a pure doublet), which makes B2GP-PLYP-D3(BJ) less sure.", "ωB97M-V": -1.03, "PBE0-D3(BJ)": -1.21, "r²SCAN-D4": -1.33, "B2GP-PLYP-D3(BJ)": -0.61}, {"member": "e⁻ + MnBr(CO)5 → MnBr(CO)4⁻ + CO (X = Br)", "note": "In the reference determinant of B2GP-PLYP-D3(BJ), MnBr(CO)4⁻ is a mixture of spins (⟨S²⟩ is 1.34, against 0.75 for a pure doublet), which makes B2GP-PLYP-D3(BJ) less sure.", "ωB97M-V": -1.05, "PBE0-D3(BJ)": -1.21, "r²SCAN-D4": -1.31, "B2GP-PLYP-D3(BJ)": -0.64}, {"member": "e⁻ + MnI(CO)5 → MnI(CO)4⁻ + CO (X = I)", "note": "In the reference determinant of B2GP-PLYP-D3(BJ), MnI(CO)4⁻ is a mixture of spins (⟨S²⟩ is 1.31, against 0.75 for a pure doublet), which makes B2GP-PLYP-D3(BJ) less sure.", "ωB97M-V": -1.09, "PBE0-D3(BJ)": -1.21, "r²SCAN-D4": -1.31, "B2GP-PLYP-D3(BJ)": -0.69}], "agreement": {"margin": 0.05, "all methods": {"on_each_member's_sign": {"agree": 7, "disagree": 0}, "on_each_pair's_order": {"agree": 7, "disagree": 9, "too_close_to_tell": 5}}, "PBE0-D3(BJ) against ωB97M-V": {"on_each_member's_sign": {"agree": 7, "disagree": 0}, "on_each_pair's_order": {"agree": 18, "disagree": 0, "too_close_to_tell": 3}, "mean_difference": -0.136, "mean_absolute_difference_as_percent_of_the_mean_size": 17.9, "mean_absolute_difference_in_changes_between_members_as_percent_of_their_mean_size": 9.7}, "r²SCAN-D4 against ωB97M-V": {"on_each_member's_sign": {"agree": 7, "disagree": 0}, "on_each_pair's_order": {"agree": 18, "disagree": 0, "too_close_to_tell": 3}, "mean_difference": -0.227, "mean_absolute_difference_as_percent_of_the_mean_size": 29.9, "mean_absolute_difference_in_changes_between_members_as_percent_of_their_mean_size": 11.8}, "B2GP-PLYP-D3(BJ) against ωB97M-V": {"on_each_member's_sign": {"agree": 7, "disagree": 0}, "on_each_pair's_order": {"agree": 8, "disagree": 9, "too_close_to_tell": 4}, "mean_difference": -0.0543, "mean_absolute_difference_as_percent_of_the_mean_size": 53.4, "mean_absolute_difference_in_changes_between_members_as_percent_of_their_mean_size": 121.2}}}]}